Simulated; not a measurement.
{"material": "amorphous SiO₂/largely crystalline HfO₂ with an oxide layer of 75% La and 25% Nb", "family": "dipole layers between amorphous silica and largely crystalline hafnia", "design": {"dopant": "Nb", "codopant": "La", "share": 75}, "added_cations_1e14_per_cm2": {"La": 5.44, "Nb": 1.81}, "method": "Learned potentials made this structure. NEP89 quenched the two films, and PET-MAD relaxed them, and then, with every mass set to 25 u, melted the middle of the stack at 5000 K, held it at 3200 K for 4.5 ps, cooled it to 1400 K in 9 ps and then to 100 K, and relaxed it. r²SCAN at 500 eV (PAW, Γ point, dipole correction) then relaxed it for up to 12 steps, towards 0.12 eV/Å. Atoms tagged 0 stayed where the potentials put them, and those tagged 2 moved as one body. The undoped stacks' and crystalline oxides' values were calculated beforehand in the DFT code, with the same PAW files. A threshold shift is the vacuum step of a blank, which is the same stack with a layer of HfO₂, less this stack's.", "check_against_measurements": "This method missed its check: for six elements, differences between mean shifts were 0.32 V off, where 0.25 was allowed and predicting no change gives 0.44. That supports a large change's direction, and not its size. The other quantities are unchecked. No measured shift was compared for Nb.", "limits": "There is no silicon channel, gate metal or fixed charge, and the layer was put at the interface by hand. The potentials have no explicit long-range electrostatics. PET-MAD's energies favour large dipoles more than r²SCAN's do, so it probably exaggerates differences between layers. The slab's free faces can set its gap. The melt's height is fixed by an assumed volume for each oxide, which the added thickness mostly repeats.", "note": "This is one small glass. Its step scatters from glass to glass by 0.6 to 1.2 V, depending on the layer, so only the mean of many is a prediction. A state's shares are as the DFT code divides it among the atoms, and another division would give other shares.", "zero_of_the_shifts": "The blank only adds HfO₂ to HfO₂, which should shift nothing, yet its vacuum step lies 0.26 ± 0.05 V from that of the stack with no layer, for an unknown cause. So the zero of these shifts is unsure by about that much, and those from the blank were mostly more negative than the measured ones.", "threshold_shift_of_all_cells_V": {"mean": -0.548, "standard_error": 0.065, "cells": 128, "mean_from_the_stack_with_no_layer": -0.283}, "r2SCAN": {"vacuum_step_hafnia_less_silica_eV": -0.979, "slab_gap_eV": 3.849, "highest_filled_state_shares": {"O": 0.96, "Si": 0.0, "Hf": 0.03, "La": 0.01, "Nb": 0.0}, "lowest_empty_state_shares": {"O": 0.46, "Si": 0.0, "Hf": 0.5, "La": 0.01, "Nb": 0.03}, "threshold_shift_V": -0.648, "largest_force_left_eV_per_angstrom": 0.092, "dopants": {"La": {"effective_coordination_number": 5.4, "oxygen_bond_angstrom": 2.423, "share_of_its_oxygens_on_Si": 0.24, "share_of_its_oxygens_on_Hf": 0.6}, "Nb": {"effective_coordination_number": 4.3, "oxygen_bond_angstrom": 1.9, "share_of_its_oxygens_on_Si": 0.2, "share_of_its_oxygens_on_Hf": 0.5}}, "Si_O_Si_bridges": 45, "oxygens_on_one_Si": 6, "O_O_bonds": 0}, "structure_from_the_learned_potentials": {"cell_angstrom": [10.5, 10.5, 30.0], "elements": "O O O Si O Si Si Si O O O O O O Si O Si Si O O O O O O Si O Si O O Si Si Si O Si O O O Si Si O O O O O O O O Si O O O Si O Si O O O O O O Si O Si O Si O Si O Si O Si O O O O O O O Hf O O O O O O Hf Hf Hf O Hf O Hf O O Hf O O O O O O O O O O Hf O O Hf O O O O Hf O Hf Hf O O O O Hf O Hf O O Hf O O O Hf Hf O O Hf Hf Hf Hf O Hf Hf O O Hf O La O O O Nb O O O O O O La O La La O La La O O Nb", "tags": "1010001111111110011110001100010101011111001110111010111000000010011100001121121121221222111112221212112112221122111122222121122111112122222122211111111111111111111111", "positions_angstrom": [[5.809, 7.834, 11.715], [4.009, 0.845, 6.022], [1.128, 1.336, 12.216], [4.506, 9.771, 6.137], [3.148, 3.468, 6.49], [2.521, 4.906, 7.086], [3.202, 4.971, 10.028], [9.132, 2.977, 9.523], [5.254, 10.19, 12.607], [1.11, 6.898, 12.504], [9.638, 5.478, 11.319], [10.42, 9.297, 12.4], [1.726, 5.458, 10.446], [8.484, 7.856, 13.315], [5.131, 1.333, 12.633], [4.399, 2.02, 8.382], [7.486, 9.611, 6.329], [4.088, 2.008, 10.005], [3.516, 1.434, 12.975], [3.076, 0.796, 10.461], [7.701, 9.864, 11.933], [7.993, 0.663, 6.188], [10.472, 0.589, 6.572], [8.596, 8.468, 5.914], [6.189, 9.427, 11.558], [7.076, 5.836, 10.601], [9.773, 7.464, 6.47], [3.448, 8.718, 5.426], [9.188, 4.302, 8.6], [2.51, 0.581, 11.979], [3.411, 1.947, 7.085], [8.109, 4.865, 11.383], [0.634, 7.739, 5.581], [0.214, 2.642, 11.986], [2.069, 1.305, 7.743], [2.433, 9.451, 12.29], [1.386, 8.927, 15.919], [8.922, 8.786, 12.062], [0.718, 5.493, 11.713], [7.999, 3.433, 10.6], [2.666, 6.396, 6.378], [0.243, 10.16, 8.968], [9.095, 8.374, 10.442], [3.369, 3.412, 10.404], [1.004, 4.062, 12.492], [9.349, 5.873, 6.398], [5.841, 9.851, 10.044], [1.202, 8.433, 11.903], [1.162, 8.196, 10.292], [8.902, 1.745, 8.466], [5.325, 1.888, 11.086], [9.834, 4.478, 7.111], [4.372, 5.835, 10.761], [6.76, 5.114, 14.236], [0.006, 2.751, 10.357], [1.863, 9.152, 7.266], [10.144, 7.732, 8.047], [6.03, 9.548, 5.556], [9.42, 3.087, 6.306], [0.948, 4.583, 7.26], [9.185, 1.55, 6.866], [3.348, 5.159, 8.444], [5.728, 6.684, 10.523], [7.209, 9.273, 7.892], [2.166, 7.961, 6.152], [5.986, 1.975, 13.781], [10.357, 8.616, 9.402], [7.674, 4.814, 12.926], [1.078, 0.036, 7.628], [4.611, 9.432, 7.735], [5.838, 8.989, 8.69], [5.655, 7.423, 9.078], [10.367, 0.992, 17.139], [3.041, 1.003, 16.283], [1.723, 4.299, 24.522], [3.107, 3.689, 20.189], [4.427, 4.244, 16.551], [4.162, 0.79, 24.571], [8.651, 1.286, 18.261], [5.857, 4.144, 20.95], [1.758, 2.552, 22.565], [5.739, 0.672, 20.952], [1.722, 0.798, 24.518], [6.975, 7.793, 24.522], [7.184, 1.432, 16.897], [5.6, 4.293, 23.048], [0.352, 4.295, 23.046], [8.268, 6.042, 24.146], [0.586, 9.53, 18.83], [3.157, 3.95, 18.076], [9.704, 2.35, 19.748], [1.465, 6.23, 20.282], [8.89, 8.055, 16.941], [4.165, 4.292, 24.572], [5.6, 0.791, 23.049], [9.413, 0.794, 24.574], [3.079, 9.673, 18.475], [1.76, 9.543, 22.564], [0.366, 2.592, 14.995], [9.416, 4.294, 24.572], [0.395, 7.876, 20.894], [0.598, 0.677, 21.014], [9.731, 2.546, 22.756], [0.568, 4.375, 20.921], [9.327, 2.468, 12.703], [8.266, 9.541, 24.147], [9.736, 9.547, 22.758], [4.483, 2.541, 22.758], [6.753, 9.438, 20.346], [2.783, 6.056, 14.674], [7.01, 6.044, 22.563], [9.734, 6.044, 22.753], [2.892, 7.809, 20.302], [4.25, 7.687, 18.727], [5.61, 7.803, 20.938], [8.209, 3.19, 20.733], [8.265, 2.543, 24.149], [4.485, 9.54, 22.756], [7.011, 9.538, 22.565], [6.975, 4.296, 24.519], [1.724, 7.792, 24.515], [1.657, 10.355, 17.124], [1.761, 6.04, 22.56], [9.579, 8.18, 18.913], [8.017, 7.688, 20.103], [4.485, 6.041, 22.756], [0.349, 0.797, 23.048], [3.022, 1.073, 20.458], [1.709, 4.32, 16.586], [5.676, 9.186, 18.699], [1.961, 9.697, 20.354], [1.334, 2.477, 20.391], [9.416, 7.792, 24.568], [7.201, 3.994, 15.309], [0.352, 7.793, 23.044], [5.603, 7.791, 23.049], [3.016, 6.041, 24.144], [3.015, 2.543, 24.147], [4.165, 7.791, 24.572], [6.719, 6.096, 20.401], [3.016, 9.54, 24.146], [7.008, 2.542, 22.566], [6.972, 0.792, 24.519], [4.657, 2.344, 20.362], [9.128, 3.337, 17.193], [4.63, 7.383, 14.574], [0.241, 6.563, 18.678], [8.728, 10.072, 14.905], [5.185, 5.132, 13.831], [0.357, 2.905, 16.739], [8.183, 4.88, 19.797], [1.638, 2.524, 18.35], [5.636, 6.11, 18.746], [4.71, 2.503, 18.411], [6.269, 9.084, 15.514], [2.791, 5.886, 18.643], [3.303, 3.89, 14.552], [7.172, 2.298, 19.393], [8.26, 1.903, 14.542], [6.606, 3.991, 17.498], [3.891, 7.658, 16.781], [1.593, 6.787, 16.506], [5.066, 0.277, 16.983], [8.349, 10.07, 19.223], [6.924, 6.57, 14.973], [8.01, 8.467, 15.249]]}, "structure_after_r2SCAN": {"cell_angstrom": [10.5, 10.5, 30.0], "elements": "O O O Si O Si Si Si O O O O O O Si O Si Si O O O O O O Si O Si O O Si Si Si O Si O O O Si Si O O O O O O O O Si O O O Si O Si O O O O O O Si O Si O Si O Si O Si O Si O O O O O O O Hf O O O O O O Hf Hf Hf O Hf O Hf O O Hf O O O O O O O O O O Hf O O Hf O O O O Hf O Hf Hf O O O O Hf O Hf O O Hf O O O Hf Hf O O Hf Hf Hf Hf O Hf Hf O O Hf O La O O O Nb O O O O O O La O La La O La La O O Nb", "tags": "1010001111111110011110001100010101011111001110111010111000000010011100001121121121221222111112221212112112221122111122222121122111112122222122211111111111111111111111", "positions_angstrom": [[5.82, 7.785, 11.71], [4.009, 0.845, 6.022], [1.112, 1.265, 12.126], [4.506, 9.771, 6.137], [3.148, 3.468, 6.49], [2.521, 4.906, 7.086], [3.22, 4.938, 10.024], [9.138, 2.969, 9.51], [5.246, 10.132, 12.59], [1.101, 6.841, 12.488], [9.666, 5.452, 11.227], [10.413, 9.232, 12.39], [1.755, 5.413, 10.46], [8.496, 7.681, 13.213], [5.109, 1.266, 12.59], [4.399, 2.02, 8.382], [7.486, 9.611, 6.329], [4.086, 1.974, 9.992], [3.488, 1.366, 12.9], [3.081, 0.743, 10.401], [7.706, 9.807, 11.985], [7.993, 0.663, 6.188], [10.472, 0.589, 6.572], [8.596, 8.468, 5.914], [6.204, 9.374, 11.564], [7.098, 5.818, 10.55], [9.773, 7.464, 6.47], [3.448, 8.718, 5.426], [9.188, 4.302, 8.6], [2.485, 0.509, 11.906], [3.411, 1.947, 7.085], [8.14, 4.845, 11.319], [0.634, 7.739, 5.581], [0.191, 2.576, 11.942], [2.069, 1.305, 7.743], [2.431, 9.39, 12.23], [1.468, 8.6, 15.709], [8.921, 8.708, 12.048], [0.719, 5.431, 11.699], [7.984, 3.41, 10.554], [2.666, 6.396, 6.378], [0.243, 10.16, 8.968], [9.073, 8.376, 10.412], [3.377, 3.38, 10.405], [0.959, 3.992, 12.48], [9.349, 5.873, 6.398], [5.874, 9.826, 10.056], [1.188, 8.371, 11.888], [1.141, 8.155, 10.273], [8.902, 1.745, 8.466], [5.325, 1.837, 11.059], [9.834, 4.478, 7.111], [4.396, 5.798, 10.748], [6.854, 4.934, 14.171], [0.025, 2.75, 10.312], [1.863, 9.152, 7.266], [10.144, 7.732, 8.047], [6.03, 9.548, 5.556], [9.42, 3.087, 6.306], [0.948, 4.583, 7.26], [9.185, 1.55, 6.866], [3.348, 5.159, 8.444], [5.745, 6.653, 10.502], [7.209, 9.273, 7.892], [2.166, 7.961, 6.152], [5.908, 1.942, 13.753], [10.347, 8.616, 9.397], [7.78, 4.762, 12.864], [1.078, 0.036, 7.628], [4.611, 9.432, 7.735], [5.838, 8.989, 8.69], [5.655, 7.423, 9.078], [10.43, 0.656, 16.985], [3.055, 0.711, 16.118], [1.793, 3.935, 24.335], [3.167, 3.341, 20.013], [4.514, 3.906, 16.404], [4.232, 0.426, 24.385], [8.713, 0.941, 18.098], [5.91, 3.804, 20.773], [1.828, 2.189, 22.379], [5.799, 0.31, 20.765], [1.792, 0.435, 24.332], [7.045, 7.43, 24.336], [7.24, 1.136, 16.748], [5.67, 3.929, 22.862], [0.421, 3.932, 22.86], [8.338, 5.678, 23.96], [0.654, 9.176, 18.642], [3.221, 3.601, 17.899], [9.772, 1.993, 19.585], [1.509, 5.871, 20.08], [8.948, 7.766, 16.822], [4.235, 3.928, 24.386], [5.669, 0.428, 22.863], [9.482, 0.431, 24.388], [3.14, 9.354, 18.286], [1.83, 9.18, 22.378], [0.327, 2.26, 14.808], [9.485, 3.93, 24.386], [0.431, 7.506, 20.708], [0.658, 0.313, 20.823], [9.801, 2.183, 22.57], [0.613, 4.021, 20.737], [9.282, 2.345, 12.588], [8.336, 9.178, 23.961], [9.806, 9.183, 22.572], [4.553, 2.178, 22.572], [6.815, 9.079, 20.163], [2.834, 5.814, 14.484], [7.08, 5.681, 22.377], [9.804, 5.681, 22.566], [2.926, 7.464, 20.11], [4.308, 7.332, 18.568], [5.658, 7.442, 20.758], [8.294, 2.851, 20.562], [8.335, 2.18, 23.963], [4.554, 9.177, 22.57], [7.081, 9.175, 22.379], [7.044, 3.932, 24.333], [1.794, 7.429, 24.329], [1.702, 10.01, 16.937], [1.831, 5.677, 22.374], [9.646, 7.835, 18.78], [8.064, 7.33, 19.936], [4.555, 5.678, 22.57], [0.419, 0.434, 22.862], [3.086, 0.726, 20.273], [1.802, 3.95, 16.374], [5.738, 8.825, 18.527], [2.03, 9.361, 20.159], [1.389, 2.123, 20.205], [9.486, 7.428, 24.382], [7.329, 3.795, 15.201], [0.422, 7.429, 22.858], [5.673, 7.427, 22.863], [3.086, 5.677, 23.958], [3.084, 2.18, 23.961], [4.234, 7.427, 24.386], [6.772, 5.745, 20.23], [3.086, 9.177, 23.96], [7.078, 2.178, 22.38], [7.042, 0.429, 24.333], [4.716, 1.997, 20.204], [9.201, 2.996, 17.06], [4.679, 7.16, 14.45], [0.284, 6.206, 18.487], [8.767, 9.837, 14.83], [5.293, 4.943, 13.722], [0.413, 2.558, 16.549], [8.217, 4.519, 19.585], [1.691, 2.199, 18.18], [5.689, 5.754, 18.577], [4.779, 2.161, 18.256], [6.297, 8.872, 15.389], [2.837, 5.53, 18.462], [3.414, 3.646, 14.393], [7.246, 1.949, 19.248], [8.25, 1.65, 14.419], [6.7, 3.676, 17.388], [3.932, 7.322, 16.633], [1.626, 6.454, 16.323], [5.089, -0.003, 16.894], [8.42, 9.733, 19.079], [6.993, 6.376, 14.924], [8.042, 8.231, 15.168]]}, "run_times": ["melt and quench of 2 cells with the learned potential PET-MAD, 64 runs (166 atoms): 2,450 to 6,468 s each on 4 vCPUs (AMD EPYC, Intel Xeon).", "r²SCAN relaxation, 128 runs (166 atoms): 124 to 1,191 s each on 16 vCPUs (AMD EPYC, Intel Xeon).", "HSE06 single point, 4 runs (166 atoms): 526 to 824 s each on 16 vCPUs (AMD EPYC, Intel Xeon)."]}